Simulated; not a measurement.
{"formula": "Mg2IrSn", "space_group": "P6_3/mmc", "property": "barrier to an atom's migration", "of": {"atom": "Mg", "mechanism": "interstitial", "path": "the easiest that leads in all three directions"}, "method": {"name": "r²SCAN in a supercell, on paths from nudged elastic bands in the learned potential PET-MAD", "program": "The DFT code, with UPET 0.3.1 and ASE 3.30 for the paths", "known_error": ""}, "notes": ["The barrier is the least energy, above the lowest form of one isolated interstitial, at which the hops that were found join into one network in three directions. The energy to make the interstitial, its binding to other defects, and zero-point motion are left out.", "The supercell has 72 atoms and repeats every 11.7 Å, with the crystal's lattice held. The interstitial is neutral, since the crystal is a metal.", "The potential's own figures, the hops' lengths and the size corrections come from structures that the learned potential PET-MAD relaxed and DFT didn't. The potential was trained on r²SCAN.", "Each energy has its own size correction, for the strain between the defect and its periodic copies, which the potential finds in a cell of 288 atoms.", "The limiting hop is that of DFT's path, and needn't be the one that sets the potential's own barrier.", "The search follows a limited number of forms and hops, and can miss a lower path.", "Fixed settings of the search for hops, unless a run says otherwise: BFGS relaxes the defect's forms to 0.015 eV/Å or for 150 steps, whichever comes first. Each hop is first relaxed halfway along, in up to 5 of the roomiest ways past the atoms in between. Only hops that may bear on a barrier, and a few more, get a band, by one of those ways. Another way gets one only if its middle lies below that band's top, so a lower way can be missed. A band starts with 5 to 9 images between its ends, and has springs of 1 eV/Å² and the improved tangent. FIRE moves it to 0.3 eV/Å or for 25 steps, and then, with its top image climbing and looser limits for the others, to 0.04 eV/Å or for 80 steps. A band that passes a resting place is split there. A top image that hasn't settled is then moved on its own, by BFGS. A hop is given up if its ends relax to other places, if over 0.12 eV/Å is left on its top image, or if an atom jumps over 2.2 Å between images. In a larger cell BFGS relaxes each form and saddle to 0.01 eV/Å or for 110 steps, with a saddle kept from moving along its unstable mode, or along its band if none is found. It counts as lost there if its fastest atom's distance to one of its 4 nearest neighbours changes by over 0.3 Å. Any band still running 120 minutes into the search is stopped, and so is any relaxation at 180 minutes.", "Fixed settings of the denser bands in PET-MAD: up to 12 hops that still have no saddle, and may decide the easiest path or the barrier that was asked for, get such bands from two starts, and keep the lower. Those have 7 to 35 images between their ends, whatever number the run has set, and springs of 5 eV/Å². FIRE moves them whole for up to 250 steps, and only then do their top images climb, by BFGS. They are given up 220 minutes into the search, and in this potential the search's other two limits on time are 180 minutes longer than usual.", "Fixed settings of DFT's correction of a hop: it takes up to 10 quasi-Newton steps, which start from the potential's force constants and move no atom over 0.2 Å. They end once the next is predicted to change the energy by under 0.02 eV, or 0.06 after the last that is allowed, and that change is added. A saddle whose first forces reach 0.15 eV/Å (rms) is also tested by a step off it, if any step is left.", "The values leave out spin–orbit coupling."], "structure": {"cell": {"a": 4.533, "c": 8.618}, "sites": [["Mg", "4f", "1/3", "2/3", 0.576], ["Ir", "2c", "1/3", "2/3", 0.25], ["Sn", "2b", 0, 0, 0.25]], "relaxed_in": "r²SCAN", "starting_structure": "a calculated one from the Open Quantum Materials Database"}, "values": {"barrier_in_all_three_directions_eV": 2.02, "hops_calculated_in_DFT": [{"between": "two like interstitial sites", "atoms_move_by_Å": [4.12, 2.62], "saddle_above_the_lowest_form_eV": 2.02}, {"between": "two like interstitial sites", "length_Å": 3.36, "direction": "along c", "saddle_above_the_lowest_form_eV": 2.08}, {"between": "two like interstitial sites", "length_Å": 5.26, "direction": "along c", "saddle_above_the_lowest_form_eV": 2.08}, {"between": "two like interstitial sites", "atoms_move_by_Å": [4.12, 2.85], "saddle_above_the_lowest_form_eV": 2.09}], "neighbours_of_the_atom_that_moves_farthest": {"at_the_limiting_saddle": "3 Ir at 2.60 to 2.70 Å, 3 Sn at 2.65 to 2.82 Å and 2 Mg at 2.69 to 2.75 Å", "nearest_other_atom_there": "Mg at 3.46 Å", "nearest_Ir_there_had_they_not_moved": "2.50 to 2.72 Å"}, "size_correction_in_the_barrier_eV": 0.12, "by_the_learned_potential_alone": {"barrier_in_all_three_directions_eV": 2.22, "energies_along_the_limiting_hop_without_size_correction_eV": [0.03, 0.57, 1.05, 0.48, 0.0, 0.58, 1.65, 2.14, 1.23, 0.2, 0.07], "limiting_hop_bows_by_Å": 1.8}}, "ground_state": {"method": "r²SCAN", "program": "dft", "energy_above_hull_meV_per_atom": 0, "magnetic_order": "none"}, "notes_on_the_results": {"notes": ["As the potential relaxes it, without DFT, the interstitial is at (0.00, 0.00, 0.05), with 2 Sn at 2.68 to 2.93 Å, 6 Mg at 2.79 to 2.92 Å and 3 Ir at 2.99 Å.", "The path also needs 1 other kind of hop, with a lower saddle, which this calculation left to the potential.", "In the potential, and before any correction for the cell's size, the limiting hop has a resting place on the way, 2.14 eV below the saddle.", "On the potential's interstitial and saddle, r²SCAN found forces of 0.07 eV/Å (rms). Relaxing them in r²SCAN moved atoms by up to 0.17 Å. That took 1 step for the interstitial and 1 step for the saddle.", "Of 10 candidate hops, the potential has a finished band for 8. The search dropped 2 of the 10 beforehand, for lying over about 5 eV halfway or for sliding to another resting place. With no correction for the cell's size, it has the limiting hop's top at 2.14 eV. The lowest hops that this calculation left to the potential are one of 0.95 Å along c, with its top at 0.09 eV; one in which 2 atoms move together, by 2.85 and 2.85 Å, at 0.65 eV; one in which 2 atoms move together, by 2.63 and 2.62 Å, at 0.66 eV.", "The easiest path, which crosses the crystal in the ab plane, takes 0.65 eV, by a calculation that rests partly on structures which only the potential relaxed.", "In the supercell the potential has 0.65 eV for the saddle that limits its own easiest path, and on the same structures, with no atom moved, a second potential, PET-OMat, has 0.55 eV."]}, "run_times": {"this_property": ["The learned potential PET-MAD, relaxations and nudged elastic bands for an interstitial's hops, then single points of the smaller cell in PET-OMat (73 atoms, at least 8 paths, minima and saddles relaxed again with 289 atoms): 33 min on 16 vCPUs (AMD EPYC).", "The learned potential PET-MAD, finite-difference Hessian to precondition DFT's steps, 5 runs (73 atoms): 66 to 81 s each on 4 vCPUs (AMD EPYC), summing to 6.1 min.", "r²SCAN single point, 10 runs (73 atoms, 50 k-points): 52 s to 5.5 min each on 16 vCPUs, summing to 32 min.", "Together these used 18 vCPU-hours."]}}